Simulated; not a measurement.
{"formula": "V2TeSe3", "space_group": "Pm", "property": "Bader charges", "method": {"name": "r²SCAN+rVV10, with Bader's analysis of the density", "program": "our DFT code", "known_error": "In our tests on over 100 crystals, our DFT code's and VASP's mean charges of an element differed by 0.01 e in the median, and by about 0.3 e at most, in perchlorates, where our DFT code's match a calculation with all the electrons."}, "notes": ["Sites are numbered by element in the order of the structure's list, and are given only where an element's atoms differ by 0.05 e or more.", "A Bader charge is not an oxidation state: in a salt it's usually smaller, and in an alloy it also counts how the atoms share the space.", "Our own script averages the atoms' charges, and gives any maximum of the density on a bond between two like atoms of a non-metal or metalloid to those atoms.", "Electrons between the atoms, as in an electride, count as an atom's unless the density has a maximum there.", "The values leave out spin–orbit coupling.", "The remaining notes are on the crystal's structure and ground state.", "Without a U, r²SCAN+rVV10 can turn an insulating sulfide or selenide with moments into a metal, as r²SCAN did GaV₄S₈ in our tests, though most such metals had no gap in HSE06 either.", "r²SCAN+rVV10 can give a metal moments that are too large, or that the real one lacks, and can choose the wrong order."], "caution": "The crystal's structure or ground state is in some doubt; see the notes after the results.", "values": {"mean_charges_e": {"V": 1.32, "Te": -0.38, "Se": -0.76}, "charges_of_unlike_sites_e": {"V1": 1.35, "V2": 1.3}, "mean_basin_volumes_Å3": {"V": 10.1, "Te": 31.3, "Se": 26.5}}, "structure": {"cell": {"a": 6.281, "b": 3.393, "c": 6.144, "beta": 89.83}, "sites": [["V", "1a", 0, 0, 0], ["V", "1b", 0.4256, 0.5, 0.0067], ["Te", "1a", 0.6451, 0, 0.7304], ["Se", "1a", 0.2946, 0, 0.2625], ["Se", "1b", 0.1368, 0.5, 0.7395], ["Se", "1b", 0.7861, 0.5, 0.2044]], "relaxed_in": "r²SCAN+rVV10", "starting_structure": "a calculated one from the Open Quantum Materials Database"}, "ground_state": {"method": "r²SCAN+rVV10", "program": "our DFT code", "energy_above_hull_meV_per_atom": 74, "magnetic_order": "ferromagnetic", "kind_of_order_is_decided_in_this_method": false}, "notes_on_the_results": {"notes": ["The remaining notes are on the crystal's structure and ground state.", "The magnetic order is undecided, since the lowest states are too close to rank with confidence."]}, "run_times": {"this_property": ["Our DFT code, r²SCAN+rVV10 single point with Bader charges (6 atoms, 660 k-points, spin-polarised): 61 s on 16 vCPUs (AMD EPYC)."]}}